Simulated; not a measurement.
{"formula": "Zr6AlSn2", "space_group": "P-62m", "property": "optical response and colour of a metal", "method": {"name": "r²SCAN", "program": "dft", "known_error": "In our tests on 21 metals, its reflectance near 633 nm missed the measured one by 4 percentage points in the median, but by 19 to 28 in copper, TiN and AuAl₂, and in an earlier test by 38 in VN."}, "notes": ["The spectrum is that of independent particles, without local fields or spin–orbit coupling. The free electrons' damping isn't calculated, but taken as 0.1 eV. The transitions between bands are smeared by 0.1 eV, and their lifetimes, which would smooth peaks and dips, are left out.", "A reflectance is a flat surface's at normal incidence, and the colour is that of its mirror reflection in daylight. They and ε are means over polarisations. The film is free-standing and has that mean ε, and the sunlight is AM1.5G. The sphere is far smaller than the wavelength, and a value for a range is a mean over photon energy. The dip is the lowest clear local minimum from 390 to 750 nm, and its place is only rough.", "The lowest plasmon is taken as the first energy at which ε₁ rises through zero with an ε₂ under 2, or under 5 if that zero is sharp. The strongest peak of energy loss can lie far higher. Over 8 eV ε₁ often grazes zero, so the plasmon can be many eV wide, and another zero could have counted. Its energy hasn't been tested against measurement."], "structure": {"cell": {"a": 7.76, "c": 3.886}, "sites": [["Zr", "3f", 0.3978, 0, 0], ["Zr", "3g", 0.7513, 0, 0.5], ["Al", "1a", 0, 0, 0], ["Sn", "2d", "1/3", "2/3", 0.5]], "relaxed_in": "r²SCAN", "starting_structure": "a calculated one from the Alexandria database"}, "values": {"unscreened_plasma_energy_of_free_electrons_eV": 2.64, "least_unscreened_plasma_energy_over_polarisations_eV": 1.77, "polarisation_of_plasmon_and_onset": "along c", "lowest_plasmon_eV": 15.88, "interband_onset_eV": null, "reflectance_percent": {"450 nm": 43, "550 nm": 42, "633 nm": 56, "650 nm": 58}, "permittivity_at_633_nm": {"ε1": -4.2, "ε2": 16}, "dip_in_reflectance": {"wavelength_nm": 550, "reflectance_percent": 41}, "interband_ε2": {"0.5 eV": 40, "0.75 eV": 24, "1 eV": 20, "1.25 eV": 33, "1.5 eV": 34, "2 eV": 15, "3 eV": 15, "5 eV": 7.0}, "plasmonic_quality_−ε1/ε2_at_633_nm": 0.26, "colour_CIELAB": {"L*": 73, "a*": 7, "b*": 1, "C*": 8}, "sunlight_absorbed_by_an_opaque_piece_percent": 47, "daylight_through_a_10_nm_film_percent": 33, "width_of_hyperbolic_range_eV": 0.0, "absorption_of_a_small_sphere_in_water_um2_per_um3": {"400 to 700 nm": 15, "700 to 1350 nm": 3.9}, "mean_interband_ε2_from_800_to_2500_nm": 29}, "ground_state": {"method": "r²SCAN", "program": "dft", "energy_above_hull_meV_per_atom": 30, "magnetic_order": "none"}, "notes_on_the_results": {"notes": ["The free electrons' plasma energy is 2.64 eV (1.8 across c and 3.8 along c). The plasmon is given for light polarised along c, where the crystal conducts best. That polarisation's ε₁ first rises through zero at 0.75 eV, but with an ε₂ of 14 that is too damped to count as a plasmon. The lowest zero that is sharp, or has little loss, is the plasmon at 15.88 eV.", "Up to 8 eV, the mean ε₂ of the transitions between bands has local peaks of 36 at 1.4 eV, 15 at 3.0 eV, 9.1 at 6.0 eV and 9.5 at 6.9 eV. For light polarised along c, the ε₂ of the transitions between bands is already over 1 at 0.3 eV, the lowest energy that is looked at, so no onset is given. A clear window, in which it stays under 1 just above the plasmon, is looked for only where the plasmon lies under 5 eV.", "Between 0.5 and 5 eV, a small sphere of it in water absorbs with its most prominent peak at 2.12 eV, where its cross-section for each volume is 18 μm² per μm³ and ε is 0.05 + 10i for the polarisation that absorbs most. By 5 eV that cross-section has risen further, to 67. The sphere's plasmon needs ε₁ near −3.5 and a small ε₂.", "From 3.12 eV to 4.00 eV, ε₁ is negative for one polarisation and positive for another, and that is the widest of several such stretches. But to count as hyperbolic it has to be larger in size than ε₂ in both, and no such range is 0.05 eV wide. Within that stretch it comes nearest at 3.84 eV, where ε is −2.4 + 11i across c and 2.4 + 13i along c."]}, "run_times": {"this_property": ["r²SCAN single point with independent-particle optics (9 atoms, 396 k-points, 141 bands, k·p interpolation between the k-points): 1.7 min on 4 vCPUs (AMD EPYC)."]}}